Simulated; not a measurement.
{"formula": "U2ZrS5", "space_group": "Pnma", "property": "phonon spectrum", "method": {"name": "harmonic phonons by finite displacements in r²SCAN", "program": "The DFT code for the forces and phonopy 4.13 for the interpolation, with our own scripts for the force constants and sums", "known_error": "In our tests on crystals that r²SCAN makes magnetic metals, the highest optical frequency at Γ, without any longitudinal shift, was typically 4% from the measured one and at worst 19% (12 crystals), but it gave a stable ferromagnet (hcp Co) a large imaginary mode in two programs."}, "notes": ["The force constants are from frozen waves at 8 distinct wavevectors, on a superlattice that is at least 14 Å across.", "The electrons are smeared by 0.15 eV, which weakens any anomaly that comes from the Fermi surface.", "The sums over the modes are given whether or not the crystal survives to each temperature, and leave out anharmonicity, thermal expansion, the electrons' part and the spins' part.", "The k-points can move a metal's low modes far: in our tests a denser mesh raised one by half in one metal, and made a large imaginary one real in another.", "An instability that the Fermi surface causes between the calculated wavevectors could be missed, as could a weak one to a uniform strain.", "The Debye temperature is that of a Debye spectrum with the same mean frequency, and can lie far from the usual one, which rests on the sound waves.", "The dispersion's lines are in the reciprocal axes of the conventional cell, and run from Γ up to the wave that doubles the primitive cell. A point with * is interpolated, which is least sure for the lowest branches, and can make a real mode imaginary. Only the lowest and the highest modes are listed, and … stands for the rest.", "Wavevectors q are in the reciprocal axes of the conventional cell.", "The vibrations are calculated without spin–orbit coupling, which can shift them with such heavy atoms.", "The remaining notes are on the crystal's structure and ground state.", "A partly filled 5f shell has several states in r²SCAN, and a calculation can end in one that is up to 0.1 eV per atom above the lowest, with another gap and another ranking of the magnetic orders.", "The ground state's moments on uranium are the spins alone, without the orbital moments that spin–orbit coupling brings. The real moments on uranium, and their order, may be quite different, or they may vanish.", "r²SCAN puts the filled 5f levels of uranium too high and the empty ones too low, which can close a gap, and then makes its magnetic order unreliable.", "r²SCAN can give a metal moments that are too large, or that the real one lacks, and can choose the wrong order."], "caution": "Some of these results are doubtful; see the notes after them.", "structure": {"cell": {"a": 11.658, "b": 7.863, "c": 7.397}, "sites": [["U", "8d", 0.1783, 0.0006, 0.03], ["Zr", "4c", 0.4945, 0.25, 0.0766], ["S", "4c", 0.2075, 0.25, 0.3167], ["S", "4c", 0.3168, 0.25, 0.8401], ["S", "4c", 0.4973, 0.25, 0.4463], ["S", "8d", 0.0885, 0.0367, 0.6647]], "relaxed_in": "r²SCAN", "starting_structure": "a calculated one from the Materials Project"}, "values": {"has_imaginary_modes": false, "highest_frequency_cm-1": 344, "optical_frequencies_at_gamma_cm-1": [47, 50, 55, 56, 57, 61, 62, 65, 72, 75, 82, 84, 84, 88, 88, 88, 90, 92, 92, 95, 96, 106, 107, 114, 121, 122, 127, 130, 131, 140, 141, 146, 150, 159, 168, 170, 176, 177, 178, 181, 185, 206, 208, 208, 210, 212, 214, 214, 214, 218, 219, 220, 220, 222, 227, 231, 231, 232, 235, 235, 237, 242, 243, 244, 245, 248, 255, 256, 257, 259, 261, 265, 269, 271, 280, 291, 293, 295, 295, 299, 301, 302, 303, 304, 312, 315, 319, 321, 321, 327, 333, 333, 341], "frequencies_at_zone_boundary_cm-1": {"q = (1/2, 0, 0)": [29, 29, 35, 35, 56, 56, 57, 57, 62, 62, 68, 68, 73, 73, 79, 79, 88, 88, 89, 89, 93, 93, 98, 98, 102, 102, 116, 116, 128, 128, 132, 132, 141, 141, 148, 148, 164, 164, 174, 174, 179, 179, 182, 182, 205, 205, 210, 210, 213, 213, 216, 216, 217, 217, 219, 219, 228, 228, 228, 228, 234, 234, 240, 240, 244, 244, 248, 248, 249, 249, 254, 254, 260, 260, 267, 267, 277, 277, 292, 292, 294, 294, 300, 300, 305, 305, 311, 311, 313, 313, 319, 319, 331, 331, 338, 338], "q = (0, 0, 1/2)": [40, 40, 52, 52, 60, 60, 67, 67, 70, 70, 71, 71, 77, 77, 78, 78, 85, 85, 89, 89, 91, 91, 93, 93, 107, 107, 115, 115, 124, 124, 133, 133, 142, 142, 146, 146, 162, 162, 164, 164, 178, 178, 185, 185, 197, 197, 203, 203, 208, 208, 211, 211, 217, 217, 226, 226, 231, 231, 234, 234, 236, 236, 237, 237, 242, 242, 245, 245, 248, 248, 252, 252, 262, 262, 272, 272, 284, 284, 293, 293, 298, 298, 299, 299, 302, 302, 311, 311, 312, 312, 321, 321, 329, 329, 340, 340], "q = (1/2, 1/2, 0)": [48, 48, 48, 48, 57, 57, 57, 57, 68, 68, 68, 68, 81, 81, 81, 81, 87, 87, 87, 87, 96, 96, 96, 96, 119, 119, 119, 119, 126, 126, 126, 126, 136, 136, 136, 136, 170, 170, 170, 170, 177, 177, 177, 177, 210, 210, 210, 210, 216, 216, 216, 216, 224, 224, 224, 224, 230, 230, 230, 230, 237, 237, 237, 237, 240, 240, 240, 240, 256, 256, 256, 256, 260, 260, 260, 260, 278, 278, 278, 278, 296, 296, 296, 296, 307, 307, 307, 307, 321, 321, 321, 321, 340, 340, 340, 340], "q = (1/2, 0, 1/2)": [51, 51, 55, 55, 59, 59, 67, 67, 68, 68, 68, 68, 76, 76, 80, 80, 83, 83, 84, 84, 90, 90, 98, 98, 101, 101, 115, 115, 125, 125, 136, 136, 142, 142, 146, 146, 162, 162, 164, 164, 177, 177, 185, 185, 196, 196, 202, 202, 209, 209, 210, 210, 220, 220, 226, 226, 228, 228, 232, 232, 237, 237, 238, 238, 239, 239, 247, 247, 250, 250, 256, 256, 262, 262, 267, 267, 285, 285, 294, 294, 297, 297, 300, 300, 301, 301, 311, 311, 315, 315, 317, 317, 328, 328, 341, 341], "q = (0, 1/2, 0)": [52, 52, 52, 52, 55, 55, 59, 59, 64, 64, 75, 75, 76, 76, 81, 81, 86, 86, 86, 86, 93, 93, 98, 98, 118, 118, 123, 123, 126, 126, 127, 127, 134, 134, 139, 139, 168, 168, 170, 170, 175, 175, 180, 180, 209, 209, 211, 211, 214, 214, 218, 218, 222, 222, 224, 224, 228, 228, 234, 234, 234, 234, 237, 237, 242, 242, 242, 242, 254, 254, 257, 257, 259, 259, 263, 263, 272, 272, 284, 284, 295, 295, 296, 296, 301, 301, 311, 311, 317, 317, 324, 324, 340, 340, 340, 340], "q = (0, 1/2, 1/2)": [53, 53, 55, 55, 62, 62, 64, 64, 72, 72, 76, 76, 77, 77, 80, 80, 81, 81, 84, 84, 89, 89, 95, 95, 123, 123, 126, 126, 126, 126, 129, 129, 139, 139, 141, 141, 164, 164, 167, 167, 176, 176, 183, 183, 197, 197, 198, 198, 217, 217, 220, 220, 220, 220, 224, 224, 226, 226, 228, 228, 229, 229, 242, 242, 244, 244, 245, 245, 250, 250, 251, 251, 259, 259, 268, 268, 279, 279, 286, 286, 294, 294, 298, 298, 304, 304, 307, 307, 320, 320, 322, 322, 338, 338, 340, 340], "q = (1/2, 1/2, 1/2)": [57, 57, 57, 57, 60, 60, 60, 60, 71, 71, 71, 71, 79, 79, 79, 79, 83, 83, 83, 83, 95, 95, 95, 95, 124, 124, 124, 124, 129, 129, 129, 129, 138, 138, 138, 138, 166, 166, 166, 166, 179, 179, 179, 179, 198, 198, 198, 198, 218, 218, 218, 218, 220, 220, 220, 220, 227, 227, 227, 227, 236, 236, 236, 236, 243, 243, 243, 243, 251, 251, 251, 251, 265, 265, 265, 265, 282, 282, 282, 282, 297, 297, 297, 297, 307, 307, 307, 307, 319, 319, 319, 319, 340, 340, 340, 340]}, "dispersion_cm-1": {"(ζ, 0, 0)": {"ζ = 0": [0, 0, 0, 47, 50, 55, 56, 57, 61, 62, 65, 72, 75, 82, 84, 85, 88, "…", 321, 327, 333, 333, 341], "ζ = 1/4*": [16, 18, 27, 45, 48, 52, 58, 59, 61, 62, 66, 71, 77, 79, 80, "…", 321, 328, 332, 335, 340], "ζ = 1/2": [29, 29, 35, 35, 56, 56, 57, 57, 62, 62, 68, 68, 73, 73, 79, 79, 88, 88, 89, 89, 93, 93, 98, 98, 102, 102, 116, 116, 128, 128, "…", 311, 311, 313, 313, 319, 319, 331, 331, 338, 338]}, "(0, ζ, 0)": {"ζ = 0": [0, 0, 0, 47, 50, 55, 56, 57, 61, 62, 65, 72, 75, 82, 84, 85, 88, "…", 321, 327, 333, 333, 341], "ζ = 1/4*": [27, 29, 44, 51, 55, 58, 59, 60, 61, 62, 66, 68, 69, 80, 84, "…", 325, 327, 332, 340, 344], "ζ = 1/2": [51, 51, 53, 53, 55, 55, 59, 59, 64, 64, 75, 75, 76, 76, 81, 81, 86, 86, 86, 86, 93, 93, 98, 98, 118, 118, 123, 123, 126, 126, "…", 311, 311, 317, 317, 324, 324, 339, 339, 340, 340]}, "(0, 0, ζ)": {"ζ = 0": [0, 0, 0, 47, 50, 55, 56, 57, 61, 62, 65, 72, 75, 82, 84, 85, 88, "…", 321, 327, 333, 333, 341], "ζ = 1/4*": [24, 30, 46, 48, 54, 58, 59, 61, 62, 66, 67, 72, 73, 76, 81, "…", 322, 326, 332, 336, 341], "ζ = 1/2": [40, 40, 52, 52, 60, 60, 67, 67, 70, 70, 71, 71, 77, 77, 78, 78, 85, 85, 89, 89, 91, 91, 93, 93, 107, 107, 115, 115, 124, 124, "…", 311, 311, 312, 312, 321, 321, 329, 329, 340, 340]}}, "density_of_states": {"bin_width_cm-1": 20, "percent_of_modes": [0, 1, 6, 9, 10, 3, 7, 3, 7, 3, 9, 11, 10, 4, 6, 8, 4, 2]}, "mean_frequency_cm-1": 190, "mean_frequency_by_element_cm-1": {"U": 84, "Zr": 161, "S": 239}, "debye_temperature_of_the_mean_frequency_K": 365, "widest_gap_cm-1": 9, "branch_groups": [{"branches": 36, "range_cm-1": [0, 150], "kinetic_energy_percent": {"U": 64, "Zr": 23, "S": 13}}, {"branches": 8, "range_cm-1": [159, 187], "kinetic_energy_percent": {"S": 88}}, {"branches": 52, "range_cm-1": [196, 344], "kinetic_energy_percent": {"S": 93}}], "zero_point_energy_meV_per_atom": 35.4, "vibrational_free_energy_meV_per_atom": {"50 K": 35, "100 K": 31, "200 K": 14, "298 K": -14, "600 K": -142, "1000 K": -371}, "vibrational_entropy_J_per_K_mol_atoms": {"50 K": 3.5, "100 K": 10.5, "200 K": 22.8, "298 K": 31.6, "600 K": 48.3, "1000 K": 60.9}, "isochoric_heat_capacity_J_per_K_mol_atoms": {"50 K": 6.4, "100 K": 14.1, "200 K": 20.9, "298 K": 23.0, "600 K": 24.4, "1000 K": 24.8}, "isochoric_specific_heat_at_298_K_J_per_g_K": 0.253, "mean_on_site_force_constant_N_per_m": {"U": 117, "Zr": 169, "S": 115}, "rms_displacement_along_one_axis_at_298_K_Å": {"U": 0.082, "Zr": 0.077, "S": 0.084}, "rms_displacement_along_one_axis_at_0_K_Å": {"U": 0.031, "Zr": 0.037, "S": 0.05}, "rms_displacement_by_axis_at_298_K_Å": {"U": {"a": 0.088, "b": 0.077, "c": 0.08}, "Zr": {"a": 0.08, "b": 0.076, "c": 0.075}, "S": {"a": 0.088, "b": 0.082, "c": 0.082}}}, "ground_state": {"method": "r²SCAN", "program": "dft", "energy_above_hull_meV_per_atom": 0, "magnetic_order": "ferromagnetic", "kind_of_order_is_decided_in_this_method": false}, "notes_on_the_results": {"notes": ["The zone's boundary is listed only where a wave doubles the cell. The softest mode there has 75% of its kinetic energy on U and 17% on S, and moves the atoms mostly along c. U moves furthest.", "It's calculated as a metal, without LO–TO splitting, so if the real crystal has a gap, the top of each band of modes may be too low.", "The forces are those of its calculated ferromagnetic order at 0 K.", "The remaining notes are on the crystal's structure and ground state.", "The magnetic order is undecided, since the lowest states are too close to rank with confidence.", "The ground state's bands, in r²SCAN, touch or overlap only slightly, and that functional can close a real gap.", "Spin–orbit coupling takes the ground state's density of states at the Fermi level from 0.09 to 0.14 per eV per atom."]}, "run_times": {"this_property": ["r²SCAN single point, 120 runs (spin-polarised): from 6.1 min (32 atoms, 64 k-points) to 2.5 h (64 atoms, 32 k-points) on 16 vCPUs, summing to 98 h.", "r²SCAN single point, with its SCF unconverged, 13 runs (64 atoms, 32 k-points, spin-polarised): 38 to 91 min each on 16 vCPUs, summing to 13 h.", "phonopy, phonon spectrum and thermal properties from given force constants (32 atoms): 3 s on 4 vCPUs (AMD EPYC).", "phonopy, phonon density of states from given force constants (32 atoms): 3 s on 4 vCPUs (AMD EPYC).", "phonopy, phonon dispersion from given force constants (32 atoms): 2 s on 4 vCPUs (AMD EPYC).", "Together these used 1779 vCPU-hours."]}}